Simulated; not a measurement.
{"formula": "CuSc4N3", "space_group": "P6_3/mmc", "property": "magnetic ground state among collinear orders", "method": {"name": "r²SCAN", "program": "dft", "known_error": "On metals with no moment on V to Ni or in an f shell in our tests, it told rightly whether a magnet has a net moment or is an antiferromagnet in 4 of 7, gave moments to 7 of 18 that have no magnetic order, and made weak magnets' moments several times too large. Its competing phases and elements may have used any of our builds. Put on one zero, their energies agreed within 0.13 meV per atom in nine of ten, but about one magnetic run in fifty ended in another state."}, "notes": ["The moments are spins alone, and a site's is that within a sphere whose radius is about 0.4 of its atom's shortest bond.", "A label such as Sc1 counts that element's sites, in the structure's order.", "The polarisation is averaged over about 0.1 eV.", "r²SCAN can give a metal moments that are too large, or that the real one lacks, and can choose the wrong order."], "caution": "Some of these results are doubtful; see the notes after them.", "structure": {"cell": {"a": 3.194, "c": 23.717}, "sites": [["Cu", "2c", "1/3", "2/3", 0.25], ["Sc", "4e", 0, 0, 0.1608], ["Sc", "4f", "1/3", "2/3", 0.0534], ["N", "2a", 0, 0, 0], ["N", "4f", "1/3", "2/3", 0.6112]], "relaxed_in": "r²SCAN", "starting_structure": "a calculated one from the Open Quantum Materials Database"}, "values": {"magnetic_order": "ferromagnetic", "kind_of_order_is_decided_in_this_method": false, "net_moment_μB_per_formula_unit": 1.19, "magnetisation_T": 0.13, "site_moments_μB": {"Cu": 0.13, "Sc1": 0.14}, "spin_polarisation_at_fermi_level_percent": 2, "list_of_orders": [{"order": "spins opposed in all of the Sc1–Sc1 pairs at 7.63 Å", "energy_meV_per_magnetic_atom": -1.0}, {"order": "parallel spins", "energy_meV_per_magnetic_atom": 0}, {"order": "no moments", "energy_meV_per_magnetic_atom": 55}]}, "ground_state": {"method": "r²SCAN", "program": "dft", "energy_above_hull_meV_per_atom": 99}, "notes_on_the_results": {"notes": ["By their coarse meshes of k-points, the list's energies can be several meV off.", "The magnetic order is undecided, since the lowest states are too close to rank with confidence. One of them has opposed spins and no net moment, and the values are for another.", "This is the lowest state found from ten collinear starts. The list's distances and energies, per magnetic atom, are from rougher runs with fewer k-points, on the structure relaxed from parallel spins. With the two compared states relaxed and with the full k-points, none of them lies lower. The atoms that count as magnetic here are all of the Cu and half of the Sc."]}}